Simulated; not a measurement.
{"material": "amorphous Ho₂O₃ on monolayer WSe₂", "family": "amorphous insulators on monolayer channels", "design": {"channel": "WSe2", "host": "Ho", "guest": null, "share": 0.4, "nitrogen": 0}, "what": "one periodic stack of amorphous Ho₂O₃ and monolayer WSe₂, with two interfaces", "formula": "Ho46W12H8O73Se24", "method": "A stack is periodic, with one perfect trigonal prismatic sheet of 12 formula units between the two faces of a film of the insulator. The film was melted and quenched alone by the learned potential PET-MAD, with every mass set to 25 u, and four hydrogens on each face, which extra anions balance (two H₂O in an oxide). Restraints kept it within 21 Å, the anions apart, and each hydrogen on an anion near its face. That potential, with D3's dispersion, laid the sheet on the film and set the stack's height. Then r²SCAN+rVV10 relaxed its atoms for up to about eight steps at Γ, and r²SCAN at one other k-point lined up the sheet and the film's middle by the potentials at their atoms. The insulator's edges are medians over 6 cells of the glass alone, which PET-MAD quenched and r²SCAN relaxed. They are from PBE0 with 1/ε∞ of exact exchange, in one snapshot of PET-MAD's zero-point and 300 K vibrations. The sheet is cut from the 2H crystal, as r²SCAN+rVV10 relaxes that. Its edges are the free sheet's in HSE06, each moved as spin–orbit coupling moves r²SCAN's. The code is our DFT code, but for the crystal, the spin–orbit shifts and the glass's ε∞, which are VASP's.", "check_against_measurements": {"summary": "This method failed its check, against 20 barriers for holes by photoemission on MoS₂ and WS₂ of one or more layers. A change of insulator was 1.31 eV off (root mean square), where 0.5 was allowed and predicting no change gives 1.28. The values were 1.0 eV off, and the worst, one each of TiO₂ and ZnO, 2.5 eV. Three changes of channel on silica were 0.95 eV off, against 0.57. Six conduction edges by internal photoemission were from 0.4 eV too low to 1.4 eV too high. These figures are from before hydrogen was tethered to the anions in the melt. The channel's gap, which the barrier for electrons subtracts, is unchecked, as are the density, the permittivity and the bonds.", "properties": {}}, "known_limit": "Where our DFT code holds a lanthanide's 4f shell in the core, it uses pslibrary's PAW files with an added f projector. That projector was set by agreement with VASP, so a repeat in VASP isn't wholly independent.", "caveats": ["The barriers rest on the dipoles of the film's faces, which the potential and the assumed amount of hydrogen set, and the standard errors leave that out. The potential feels no long-range field, and nothing keeps a film unpolarised. So a stack's barriers are for the film's middle, between faces whose own can differ by 2 eV. An insulator that is grown on a sheet may meet it quite differently, and its screening of the sheet's gap isn't included.", "A stack has a gap if r²SCAN gives it over 0.3 eV at its one k-point. The others are averaged in, and the mean is unsound if they are the majority.", "The learned potential treated Ho as Y. DFT has Ho with its 4f shell in the core, so the edges leave out any 4f levels.", "By our own rule, a cell is partly crystallised if its cations' strongest Bragg peak is over half a perfect crystal's. Glassy ones have 0.15 to 0.4 of it, and some lie between.", "The hybrid's gaps of these glasses can miss those of real films by about 2 eV either way. Silica's is 9.9 eV against a measured 8.9 (Afanas'ev and Stesmans, 2000).", "The quick quench leaves defects in some films, such as molecules of water, or silicon with under four anions."], "this_stack": {"electron_barrier_ev": 2.488, "hole_barrier_ev": 0.993, "r2scan_gap_at_one_k_point_ev": 1.672}, "mean_of_all_stacks": {"electron_barrier_ev": 2.471, "hole_barrier_ev": 1.01, "percent_with_a_gap": 100.0}, "partly_crystallised": false, "strongest_bragg_peak_of_the_cations": 0.446, "closest_pair_across_without_hydrogen": {"atoms": "Se–O", "angstrom": 3.03}, "hydrogens_on_no_anion": 0, "oxygens_with_two_or_more_hydrogens": 0, "quench_ps": 15.3, "structure_from_learned_potential": {"lattice_angstrom": [[11.424, 0.0, 0.0], [-5.712, 9.894, 0.0], [0.0, 0.0, 24.774]], "sites_fractional": [["W", 0.149, 0.6501, 0.0586], ["Se", 0.8181, 0.3193, 0.9919], ["Se", 0.8171, 0.3188, 0.1271], ["W", 0.3198, 0.9875, 0.0583], ["Se", 0.9841, 0.6515, 0.9911], ["Se", 0.9856, 0.6529, 0.1263], ["W", 0.1547, 0.1535, 0.0584], ["Se", 0.8186, 0.8181, 0.9918], ["Se", 0.8199, 0.8199, 0.1262], ["W", 0.3182, 0.4854, 0.0596], ["Se", 0.9852, 0.1526, 0.9925], ["Se", 0.9847, 0.1504, 0.1233], ["W", 0.488, 0.8202, 0.0587], ["Se", 0.1488, 0.4829, 0.9932], ["Se", 0.1509, 0.4852, 0.1268], ["W", 0.4854, 0.3192, 0.0595], ["Se", 0.1525, 0.986, 0.9914], ["Se", 0.1534, 0.9866, 0.1252], ["W", 0.6533, 0.6527, 0.0599], ["Se", 0.3201, 0.3208, 0.9918], ["Se", 0.3185, 0.3196, 0.1265], ["W", 0.8161, 0.9837, 0.0584], ["Se", 0.4876, 0.6525, 0.9931], ["Se", 0.4853, 0.6528, 0.1265], ["W", 0.6521, 0.1527, 0.0591], ["Se", 0.3187, 0.818, 0.9918], ["Se", 0.3181, 0.8181, 0.1235], ["W", 0.8187, 0.4858, 0.0594], ["Se", 0.4865, 0.1539, 0.9916], ["Se", 0.4852, 0.1518, 0.1265], ["W", 0.9856, 0.8188, 0.0586], ["Se", 0.6524, 0.4861, 0.9925], ["Se", 0.6519, 0.4853, 0.1269], ["W", 0.9828, 0.3191, 0.0596], ["Se", 0.6519, 0.9866, 0.991], ["Se", 0.6525, 0.9864, 0.1264], ["O", 0.1078, 0.2866, 0.4793], ["Ho", 0.981, 0.6682, 0.8027], ["O", 0.503, 0.7554, 0.3651], ["Ho", 0.1314, 0.1182, 0.51], ["O", 0.3497, 0.5329, 0.2627], ["Ho", 0.4261, 0.2934, 0.6256], ["O", 0.9745, 0.0932, 0.6918], ["O", 0.2794, 0.622, 0.5511], ["O", 0.2459, 0.0019, 0.3309], ["O", 0.7921, 0.4256, 0.6783], ["Ho", 0.439, 0.4006, 0.2817], ["O", 0.2102, 0.2812, 0.318], ["O", 0.6606, 0.5398, 0.2668], ["Ho", 0.0962, 0.0036, 0.7231], ["O", 0.0119, 0.1919, 0.2457], ["Ho", 0.5528, 0.3206, 0.4055], ["Ho", 0.2137, 0.9543, 0.6168], ["Ho", 0.5433, 0.6774, 0.6612], ["Ho", 0.202, 0.5949, 0.6332], ["O", 0.6918, 0.8631, 0.7088], ["O", 0.6645, 0.8404, 0.2536], ["O", 0.0784, 0.297, 0.8664], ["O", 0.5651, 0.0858, 0.7081], ["Ho", 0.836, 0.9161, 0.6366], ["O", 0.7553, 0.1387, 0.6149], ["O", 0.7223, 0.6714, 0.6235], ["Ho", 0.2204, 0.6311, 0.4083], ["Ho", 0.6772, 0.4617, 0.7439], ["Ho", 0.4821, 0.7855, 0.5193], ["Ho", 0.6579, 0.0062, 0.7621], ["Ho", 0.799, 0.0977, 0.2984], ["Ho", 0.7713, 0.4238, 0.2991], ["O", 0.5714, 0.0099, 0.3115], ["O", 0.9366, 0.4697, 0.8005], ["Ho", 0.1269, 0.7775, 0.3096], ["O", 0.8029, 0.1085, 0.388], ["Ho", 0.7958, 0.3423, 0.5903], ["O", 0.0782, 0.0407, 0.4263], ["O", 0.0877, 0.6179, 0.7085], ["O", 0.8618, 0.6772, 0.7361], ["O", 0.4782, 0.3169, 0.7108], ["O", 0.4486, 0.94, 0.7977], ["O", 0.1367, 0.7391, 0.6059], ["O", 0.2229, 0.1394, 0.653], ["O", 0.5557, 0.2828, 0.3166], ["Ho", 0.7963, 0.7468, 0.2911], ["Ho", 0.2463, 0.9873, 0.4215], ["Ho", 0.1262, 0.0891, 0.2792], ["Ho", 0.5546, 0.6229, 0.419], ["O", 0.7835, 0.4001, 0.3876], ["Ho", 0.2343, 0.3182, 0.4036], ["O", 0.3322, 0.5293, 0.4379], ["O", 0.8869, 0.5571, 0.5708], ["O", 0.5965, 0.3454, 0.5617], ["O", 0.9051, 0.7315, 0.4916], ["Ho", 0.3413, 0.4158, 0.7429], ["O", 0.0259, 0.5479, 0.458], ["O", 0.3457, 0.6251, 0.7833], ["O", 0.6011, 0.2871, 0.8027], ["Ho", 0.0966, 0.2355, 0.6311], ["O", 0.3714, 0.8181, 0.4503], ["O", 0.3001, 0.5848, 0.8946], ["Ho", 0.4342, 0.7445, 0.2854], ["Ho", 0.8768, 0.6231, 0.4127], ["Ho", 0.7682, 0.0626, 0.5349], ["O", 0.4577, 0.4333, 0.3709], ["O", 0.3983, 0.7682, 0.6666], ["O", 0.0028, 0.8738, 0.648], ["Ho", 0.301, 0.4581, 0.5205], ["Ho", 0.5461, 0.9904, 0.6308], ["Ho", 0.2891, 0.7776, 0.7413], ["O", 0.9082, 0.98, 0.3193], ["O", 0.3316, 0.1877, 0.2432], ["O", 0.9595, 0.0675, 0.5693], ["O", 0.2232, 0.9723, 0.5218], ["Ho", 0.8659, 0.9501, 0.4057], ["Ho", 0.1425, 0.501, 0.8264], ["O", 0.631, 0.8569, 0.5939], ["O", 0.765, 0.6065, 0.8326], ["Ho", 0.065, 0.7008, 0.5204], ["O", 0.4842, 0.1011, 0.428], ["O", 0.5255, 0.608, 0.516], ["O", 0.4275, 0.098, 0.6088], ["O", 0.9116, 0.638, 0.3189], ["O", 0.2501, 0.9403, 0.7155], ["O", 0.8439, 0.185, 0.7724], ["Ho", 0.7411, 0.7693, 0.7808], ["O", 0.7681, 0.7376, 0.3796], ["O", 0.5672, 0.5796, 0.7396], ["O", 0.2294, 0.1926, 0.7706], ["O", 0.3206, 0.8639, 0.2493], ["O", 0.6366, 0.8524, 0.8269], ["O", 0.2691, 0.2817, 0.5663], ["Ho", 0.017, 0.1649, 0.7937], ["Ho", 0.4319, 0.7758, 0.8493], ["O", 0.1171, 0.775, 0.3986], ["O", 0.8055, 0.2566, 0.5087], ["Ho", 0.7101, 0.5818, 0.537], ["O", 0.343, 0.2221, 0.4558], ["Ho", 0.9286, 0.6539, 0.6539], ["Ho", 0.4663, 0.1347, 0.5195], ["O", 0.2119, 0.6446, 0.3179], ["O", 0.0174, 0.8596, 0.2486], ["Ho", 0.4292, 0.1233, 0.754], ["O", 0.0242, 0.3868, 0.6337], ["O", 0.6643, 0.5124, 0.4505], ["O", 0.5419, 0.9998, 0.5373], ["O", 0.1244, 0.3726, 0.7549], ["O", 0.0955, 0.4023, 0.3772], ["O", 0.1842, 0.7171, 0.8251], ["O", 0.8833, 0.3196, 0.2826], ["O", 0.3396, 0.4681, 0.6565], ["Ho", 0.916, 0.3306, 0.4309], ["Ho", 0.1255, 0.4134, 0.2914], ["Ho", 0.9349, 0.3718, 0.7209], ["O", 0.9511, 0.9401, 0.7921], ["Ho", 0.4297, 0.0863, 0.2817], ["O", 0.677, 0.8966, 0.4642], ["Ho", 0.5622, 0.9606, 0.4027], ["H", 0.3003, 0.8472, 0.2112], ["H", 0.0224, 0.8386, 0.2113], ["H", 0.6685, 0.8395, 0.2147], ["H", 0.9926, 0.1996, 0.2084], ["H", 0.6668, 0.2864, 0.8267], ["H", 0.0604, 0.269, 0.9036], ["H", 0.3194, 0.5196, 0.9103], ["H", 0.7243, 0.5649, 0.8664]]}, "structure_after_r2scan": {"lattice_angstrom": [[11.424, 0.0, 0.0], [-5.712, 9.894, 0.0], [0.0, 0.0, 24.774]], "sites_fractional": [["W", 0.1482, 0.5903, 0.061], ["Se", 0.8158, 0.2572, 0.9935], ["Se", 0.8146, 0.2561, 0.1288], ["W", 0.3165, 0.9241, 0.0613], ["Se", 0.9816, 0.5897, 0.9934], ["Se", 0.9819, 0.5904, 0.1288], ["W", 0.1495, 0.0913, 0.0604], ["Se", 0.815, 0.7554, 0.993], ["Se", 0.8146, 0.7567, 0.1283], ["W", 0.3156, 0.4235, 0.0609], ["Se", 0.9822, 0.0904, 0.9929], ["Se", 0.9809, 0.0868, 0.1276], ["W", 0.4819, 0.7562, 0.0605], ["Se", 0.1473, 0.4228, 0.9944], ["Se", 0.149, 0.4236, 0.1287], ["W", 0.4813, 0.2571, 0.0612], ["Se", 0.1495, 0.9234, 0.9935], ["Se", 0.1492, 0.9244, 0.1277], ["W", 0.6487, 0.5897, 0.0611], ["Se", 0.3158, 0.2576, 0.993], ["Se", 0.3148, 0.2575, 0.1285], ["W", 0.8149, 0.9224, 0.0599], ["Se", 0.4828, 0.5898, 0.9934], ["Se", 0.4824, 0.59, 0.1287], ["W", 0.6484, 0.0909, 0.0606], ["Se", 0.3151, 0.7579, 0.9937], ["Se", 0.3158, 0.7556, 0.1281], ["W", 0.8154, 0.4233, 0.0613], ["Se", 0.4815, 0.0906, 0.9936], ["Se", 0.4828, 0.0915, 0.1289], ["W", 0.9816, 0.7563, 0.0608], ["Se", 0.6487, 0.423, 0.9937], ["Se", 0.6482, 0.4233, 0.1289], ["W", 0.9813, 0.2556, 0.0613], ["Se", 0.6478, 0.9237, 0.9928], ["Se", 0.649, 0.924, 0.1272], ["O", 0.1137, 0.3093, 0.4814], ["Ho", 0.9895, 0.6768, 0.7887], ["O", 0.5074, 0.777, 0.3676], ["Ho", 0.1309, 0.1395, 0.5112], ["O", 0.3498, 0.5514, 0.2668], ["Ho", 0.4253, 0.3105, 0.6239], ["O", 0.9778, 0.1125, 0.6898], ["O", 0.2871, 0.6428, 0.5529], ["O", 0.2432, 0.0209, 0.3335], ["O", 0.7942, 0.4445, 0.6751], ["Ho", 0.4401, 0.4193, 0.286], ["O", 0.2115, 0.3013, 0.321], ["O", 0.6614, 0.556, 0.27], ["Ho", 0.0996, 0.022, 0.7204], ["O", 0.0177, 0.2156, 0.2467], ["Ho", 0.5512, 0.3397, 0.408], ["Ho", 0.2153, 0.972, 0.6158], ["Ho", 0.5463, 0.6958, 0.6591], ["Ho", 0.2015, 0.6157, 0.6323], ["O", 0.6942, 0.879, 0.7068], ["O", 0.6527, 0.8345, 0.2565], ["O", 0.081, 0.3127, 0.8603], ["O", 0.562, 0.0934, 0.7073], ["Ho", 0.8398, 0.9356, 0.6356], ["O", 0.7537, 0.1614, 0.6147], ["O", 0.7258, 0.6926, 0.6213], ["Ho", 0.2201, 0.649, 0.4114], ["Ho", 0.6781, 0.4811, 0.7391], ["Ho", 0.486, 0.8046, 0.5198], ["Ho", 0.6568, 0.0152, 0.7607], ["Ho", 0.8008, 0.122, 0.3029], ["Ho", 0.771, 0.4426, 0.3033], ["O", 0.5745, 0.0289, 0.3136], ["O", 0.9392, 0.4779, 0.7945], ["Ho", 0.1266, 0.796, 0.3141], ["O", 0.804, 0.1302, 0.3901], ["Ho", 0.7916, 0.3619, 0.5878], ["O", 0.077, 0.0613, 0.4274], ["O", 0.0861, 0.6454, 0.7084], ["O", 0.8594, 0.697, 0.7296], ["O", 0.4781, 0.333, 0.7087], ["O", 0.4486, 0.951, 0.7962], ["O", 0.1362, 0.7561, 0.6041], ["O", 0.2245, 0.1567, 0.6512], ["O", 0.5547, 0.3019, 0.3201], ["Ho", 0.7969, 0.7647, 0.2944], ["Ho", 0.2448, 0.0106, 0.4236], ["Ho", 0.1259, 0.1094, 0.2839], ["Ho", 0.5558, 0.6428, 0.4209], ["O", 0.7828, 0.4193, 0.3901], ["Ho", 0.2374, 0.3406, 0.4065], ["O", 0.3344, 0.5496, 0.4398], ["O", 0.8864, 0.5757, 0.5681], ["O", 0.5963, 0.3623, 0.5601], ["O", 0.9031, 0.7511, 0.4918], ["Ho", 0.3437, 0.4323, 0.7389], ["O", 0.025, 0.5677, 0.4585], ["O", 0.3463, 0.6338, 0.7789], ["O", 0.6101, 0.3057, 0.7967], ["Ho", 0.1014, 0.2569, 0.6307], ["O", 0.3751, 0.8346, 0.4516], ["O", 0.2916, 0.5962, 0.8929], ["Ho", 0.4341, 0.7633, 0.2896], ["Ho", 0.8752, 0.6418, 0.414], ["Ho", 0.7695, 0.0833, 0.5359], ["O", 0.4589, 0.4537, 0.3734], ["O", 0.3999, 0.7841, 0.6651], ["O", 0.0062, 0.8937, 0.6453], ["Ho", 0.3053, 0.4788, 0.5222], ["Ho", 0.5471, 0.0079, 0.6293], ["Ho", 0.2956, 0.8013, 0.7383], ["O", 0.9044, 0.0004, 0.3209], ["O", 0.332, 0.2054, 0.2472], ["O", 0.9608, 0.0909, 0.5698], ["O", 0.225, 0.994, 0.5219], ["Ho", 0.8651, 0.9702, 0.4072], ["Ho", 0.1431, 0.513, 0.8195], ["O", 0.6363, 0.8803, 0.593], ["O", 0.7728, 0.6174, 0.8236], ["Ho", 0.0628, 0.7215, 0.5194], ["O", 0.4802, 0.1176, 0.4282], ["O", 0.5284, 0.6282, 0.5162], ["O", 0.4294, 0.1161, 0.6083], ["O", 0.912, 0.6563, 0.3221], ["O", 0.2543, 0.9599, 0.713], ["O", 0.8406, 0.1962, 0.7683], ["Ho", 0.7465, 0.7848, 0.7773], ["O", 0.7705, 0.7584, 0.3814], ["O", 0.5686, 0.597, 0.7354], ["O", 0.229, 0.2103, 0.7666], ["O", 0.3219, 0.8847, 0.2522], ["O", 0.6336, 0.8595, 0.8233], ["O", 0.2716, 0.2992, 0.5655], ["Ho", 0.017, 0.1808, 0.7876], ["Ho", 0.428, 0.7804, 0.8435], ["O", 0.1175, 0.7959, 0.4014], ["O", 0.807, 0.2757, 0.5082], ["Ho", 0.7106, 0.6004, 0.5365], ["O", 0.3425, 0.2416, 0.4558], ["Ho", 0.9281, 0.6737, 0.6499], ["Ho", 0.4645, 0.1502, 0.5199], ["O", 0.2134, 0.6651, 0.3217], ["O", 0.0168, 0.8799, 0.2535], ["Ho", 0.4344, 0.1429, 0.7506], ["O", 0.0292, 0.4078, 0.6326], ["O", 0.665, 0.5329, 0.4507], ["O", 0.5444, 0.0194, 0.5366], ["O", 0.1231, 0.3873, 0.7476], ["O", 0.0977, 0.4229, 0.38], ["O", 0.1876, 0.7278, 0.8194], ["O", 0.8854, 0.3405, 0.2861], ["O", 0.3445, 0.4822, 0.6536], ["Ho", 0.9151, 0.3514, 0.4316], ["Ho", 0.1287, 0.4333, 0.2954], ["Ho", 0.9288, 0.3776, 0.7163], ["O", 0.95, 0.9612, 0.7869], ["Ho", 0.428, 0.1042, 0.2873], ["O", 0.6792, 0.9176, 0.4649], ["Ho", 0.5632, 0.9795, 0.4052], ["H", 0.2959, 0.8657, 0.2148], ["H", 0.0295, 0.8627, 0.2164], ["H", 0.6467, 0.8122, 0.2185], ["H", 0.9901, 0.2284, 0.2116], ["H", 0.6857, 0.3083, 0.8152], ["H", 0.0707, 0.2917, 0.8981], ["H", 0.3121, 0.5272, 0.9033], ["H", 0.7351, 0.569, 0.8567]]}, "definitions": "The barrier for holes is the channel's valence edge less the insulator's, and that for electrons is the insulator's conduction edge less the channel's. By our own rule, the glass's valence edge passes over one filled level for every 20 anions, which in oxides usually puts it 0.2 to 0.7 eV under the highest, and with nitrogen can put it further. Its conduction edge passes over up to as many empty levels that are spread over fewer than ten atoms.", "run_times": ["r²SCAN and HSE06 on the channel in our DFT code, 2 runs (3 to 12 atoms): 24 to 45 s each on 16 vCPUs (AMD EPYC, Intel Xeon).", "melt, quench and vibrations of the glass with PET-MAD, 6 runs (95 atoms): 888 to 1,069 s each on 4 vCPUs (Intel Xeon).", "r²SCAN relaxation of the glass in our DFT code, 6 runs (95 atoms): 86 to 418 s each on 16 vCPUs (AMD EPYC).", "levels of the glass in our DFT code, once with HSE06 and twice with dielectric-dependent PBE0, 6 runs (95 atoms): 182 to 625 s each on 16 vCPUs (AMD EPYC, Intel Xeon).", "melt and quench of the film with PET-MAD, 16 runs (127 atoms): 2,087 to 2,541 s each on 4 vCPUs (AMD EPYC).", "relaxation of the sheet on the film with PET-MAD and D3, 16 runs (163 atoms): 475 to 734 s each on 4 vCPUs (AMD EPYC).", "r²SCAN+rVV10 relaxation of the stack in our DFT code, 16 runs (163 atoms): 100 to 213 s each on 16 vCPUs (AMD EPYC, Intel Xeon)."]}